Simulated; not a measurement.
{"formula": "Cu2CoCl4", "space_group": "I-42m", "property": "relaxed structure and formation energy", "method": {"name": "r²SCAN+U (U = 2.3 eV on Co)", "program": "our DFT code", "known_error": "On oxides and halides with a U in our tests, it missed measured formation enthalpies by 0.03 eV per atom and volumes by 1% on average. Its competing phases and elements may have used any of our builds. Put on one zero, their energies agreed within 0.13 meV per atom in nine of ten, but about one magnetic run in fifty ended in another state."}, "notes": ["A learned potential took the relaxation's first steps, and DFT finished it. No distortion of lower symmetry was looked for, except any that an order of spins or orbitals brings, so the crystal may be unstable against one.", "The hull is built from a list of measured and predicted phases of these elements, in the same method. Most of those were relaxed by a learned potential and then loosely by DFT, which in a few left the potential's cell as it was.", "The energies of the metals with a U, and of O₂, F₂ and Cl₂, each have a shift that is fitted to measured formation enthalpies.", "The formation energy is relative to fcc Cu, Co's fitted energy and Cl₂'s fitted energy.", "r²SCAN binds monovalent Cu in halides too weakly against divalent Cu and the metal, by 0.3 to 0.5 eV for each Cu atom in our tests against measurement. So it makes the real CuCl, CuBr and CuI unstable, and halides with less Cu too stable.", "Its gap is called direct or indirect in the zone of the magnetic cell, which is twice as large as the crystal's primitive cell and folds its bands.", "In our tests on five chlorides and bromides, the gap in r²SCAN with a U was up to 1.5 eV too narrow.", "r²SCAN+U can choose the wrong magnetic order, or give one to a crystal that really has none."], "caution": "Some of these results are doubtful; see the notes after them.", "values": {"formation_energy_eV_per_atom": -0.767, "energy_above_hull_meV_per_atom": 33, "band_gap_eV": 1.6, "gap_is_direct": false, "least_direct_gap_eV": 1.61, "density_g_per_cm3": 3.61, "volume_Å3_per_atom": 21.53, "magnetic_order": "antiferromagnetic", "kind_of_order_is_decided_in_this_method": true, "net_moment_μB_per_formula_unit": 0.0, "dimensions_of_bonding": 3, "is_polar": false, "nearest_neighbours_Å": {"Co–Cl": 2.29, "Cu–Cl": 2.31}, "neighbours": {"Cu": "4 Cl at 2.31 Å [CuCl₄ tetrahedron]", "Co": "4 Cl at 2.29 Å [CoCl₄ tetrahedron]", "Cl": "1 Co at 2.29 Å and 2 Cu at 2.31 Å"}, "shortest_distances_of_other_pairs_Å": {"Cu–Co": 3.75, "Cu–Cu": 3.8}, "lowest_mixture_of_other_formulas": [{"formula": "Cu3Cl4", "space_group": "I-42m", "share_of_atoms": 0.5, "formation_energy_eV_per_atom": -0.68, "structure_is_from": "OQMD"}, {"formula": "CoCl2", "space_group": "R-3m", "share_of_atoms": 0.429, "formation_energy_eV_per_atom": -1.074, "structure_is_from": "the Materials Project"}, {"formula": "Cu", "share_of_atoms": 0.071}], "energy_above_that_mixture_meV_per_atom": 33}, "structure": {"cell": {"a": 5.371, "c": 10.448}, "sites": [["Cu", "4d", 0, 0.5, 0.25], ["Co", "2a", 0, 0, 0], ["Cl", "8i", 0.2484, 0.2484, 0.1239]], "relaxed_in": "r²SCAN+U (U = 2.3 eV on Co)", "before_relaxation": {"source": "a calculated one, made by putting other elements into a structure from the Materials Project or the Crystallography Open Database and relaxing it with the learned potential PET-OMat", "space_group": "I-42m", "cell": {"a": 5.436, "c": 10.406}, "sites": [["Cu", "4d", 0, 0.5, 0.25], ["Co", "2a", 0, 0, 0], ["Cl", "8i", 0.2423, 0.2423, 0.1248]]}}, "repeats": [{"of": "relaxation and ground state", "report": ["VASP relaxed Cu₂CoCl₄ again in r²SCAN+U, from our DFT code's structure and magnetic order, with VASP's own PAW files. Our DFT code's values are in brackets.", "It has space group I-42m, with a = 5.362 Å (5.371 Å), c = 10.443 Å (10.448 Å), and no atom shifted by more than 0.007 Å within the cell.", "Formation energy: −0.760 eV per atom (−0.767).", "Volume: 21.45 Å³ per atom (21.53).", "Gap: 1.70 eV (1.60).", "Largest site moment: 2.57 μB (2.54).", "VASP's U acts within its atomic spheres, on other orbitals than our DFT code's, so the codes differ more than they would without a U. VASP's fitted energies for Co and Cl were matched to our DFT code's results, so the formation energies agree partly by construction.", "The repeat ended in the magnetic order that it was started in.", "VASP can't search for the lowest filling of the d orbitals, so it was started from the one that our DFT code found, and kept that. Started from free atoms instead, it finds the same filling."], "run_times": {"this_calculation": ["The learned potential PET-OMat, finite-difference Hessian to precondition DFT's relaxation (14 atoms): 7 s on 4 vCPUs (AMD EPYC)."]}}], "notes_on_the_results": {"notes": ["The lowest orders that were compared lie within 1 meV per magnetic atom of each other, so in this method the crystal would order only below about 10 K, if at all, unless other pairs of spins couple more strongly.", "Through its 4 Cl, Cu shares corners with 4 Cu (Cu–Cl–Cu 110°) and 4 Co. Through its 4 Cl, Co shares corners with 8 Cu.", "Another structure of this formula, one built by analogy in space group Cmmm, lies 21 meV per atom above the crystal.", "The relaxed crystal is itself among the listed phases, one from Alexandria.", "Occupations of the d shells' natural orbitals, out of 1 for each spin, with U = 2.3 eV on Co: Co, majority 1.00 × 5 and minority 0.99 × 2, 0.14, 0.12 × 2.", "The electrons with a U may settle in several states, and this is the lowest that a search found in this cell."]}, "run_times": {"relaxation_and_ground_state": ["Our DFT code, r²SCAN+U single point, 15 runs (spin-polarised): from 9 s (7 atoms, 75 k-points, light settings) to 41 s (14 atoms, 64 k-points, light settings) on 4 vCPUs (Intel Xeon), summing to 4.6 min.", "Our DFT code, r²SCAN+U single point, 3 runs (spin-polarised): from 19 s (14 atoms, 128 k-points) to 1.7 min (28 atoms, 64 k-points, light settings) on 16 vCPUs (Intel Xeon), summing to 2.7 min.", "Our DFT code, r²SCAN+U search for the lowest filling of the orbitals, 2 runs (spin-polarised, light settings): 26 s (7 atoms, 16 k-points) and 33 s (14 atoms, 15 k-points) on 4 vCPUs (Intel Xeon).", "Our DFT code, r²SCAN+U relaxation (7 atoms, 75 k-points, spin-polarised, 6 steps): 21 s on 4 vCPUs (Intel Xeon).", "Our DFT code, r²SCAN+U single point (7 atoms, 75 k-points, light settings): 9 s on 4 vCPUs (Intel Xeon).", "Our DFT code, r²SCAN+U single point with band energies, 2 runs (14 atoms, 128 k-points, spin-polarised): 27 s (bands at 29 k-points) and 35 s (bands at 77 k-points) on 16 vCPUs (Intel Xeon).", "Together these used 84 vCPU-minutes."]}}